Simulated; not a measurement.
{"formula": "ZrTi2Ni4As4", "space_group": "Pm", "property": "electric field gradients and quadrupole couplings", "method": {"name": "r²SCAN", "program": "our DFT code", "known_error": "In our tests on 74 crystals, 83 quadrupole couplings of various elements lay typically 10% from the measured ones, and within 25% four times in five, though small ones can be far off."}, "notes": ["The gradients are for atoms at rest. Vzz is the tensor's principal value of largest size. A coupling is the size of eQVzz/h, for the isotope's tabulated quadrupole moment Q (Stone, IAEA, INDC(NDS)-0833, 2021). A site's number counts its element's sites in the structure's order.", "The gradient at Ni1, Ni2, Ni3 and Ni4 is less sure than the known error says. In our repeats of gradients over 0.3 × 10²¹ V/m² that passed our other checks, our DFT code's and VASP's sizes differed by over a quarter at 17 of 48 sites of Ni and 12 of 44 of Ir, against 4% of all others."], "caution": "Some of these results are doubtful; see the notes after them.", "structure": {"cell": {"a": 6.268, "b": 3.711, "c": 7.095, "beta": 90.29}, "sites": [["Zr", "1a", 0, 0, 0], ["Ti", "1a", 0.4951, 0, 0.1359], ["Ti", "1b", 0.9387, 0.5, 0.6247], ["Ni", "1a", 0.0884, 0, 0.3772], ["Ni", "1a", 0.605, 0, 0.7525], ["Ni", "1b", 0.3193, 0.5, 0.8737], ["Ni", "1b", 0.835, 0.5, 0.2586], ["As", "1a", 0.235, 0, 0.6778], ["As", "1a", 0.7037, 0, 0.4374], ["As", "1b", 0.2273, 0.5, 0.215], ["As", "1b", 0.6951, 0.5, 0.9367]], "relaxed_in": "r²SCAN", "starting_structure": "a calculated one from the Open Quantum Materials Database"}, "values": {"sites": {"Zr": {"Vzz_1e21_V_per_m2": -3.3, "asymmetry": 0.13, "isotope": "91Zr", "quadrupole_coupling_size_MHz": 14.0, "highest_NQR_line_MHz": 4.2}, "Ti1": {"Vzz_1e21_V_per_m2": -1.79, "asymmetry": 0.68, "isotope": "49Ti", "quadrupole_coupling_size_MHz": 10.7, "highest_NQR_line_MHz": 2.17}, "Ti2": {"Vzz_1e21_V_per_m2": -3.55, "asymmetry": 0.87, "isotope": "49Ti", "quadrupole_coupling_size_MHz": 21.2, "highest_NQR_line_MHz": 4.17}, "Ni1": {"Vzz_1e21_V_per_m2": -2.08, "asymmetry": 0.42, "isotope": "61Ni", "quadrupole_coupling_size_MHz": 8.14, "highest_NQR_line_MHz": 4.19}, "Ni2": {"Vzz_1e21_V_per_m2": -0.96, "asymmetry": 0.81, "isotope": "61Ni", "quadrupole_coupling_size_MHz": 3.77, "highest_NQR_line_MHz": 2.08}, "Ni3": {"Vzz_1e21_V_per_m2": 1.32, "asymmetry": 0.4, "isotope": "61Ni", "quadrupole_coupling_size_MHz": 5.17, "highest_NQR_line_MHz": 2.65}, "Ni4": {"Vzz_1e21_V_per_m2": 3.67, "asymmetry": 0.04, "isotope": "61Ni", "quadrupole_coupling_size_MHz": 14.4, "highest_NQR_line_MHz": 7.19}, "As1": {"Vzz_1e21_V_per_m2": -1.89, "asymmetry": 0.21, "Vzz_axis": "at 14° to its shortest bond (to Ni)", "isotope": "75As", "quadrupole_coupling_size_MHz": 14.2, "highest_NQR_line_MHz": 7.15}, "As2": {"Vzz_1e21_V_per_m2": -11.8, "asymmetry": 0.78, "Vzz_axis": "towards a neighbouring Ti", "isotope": "75As", "quadrupole_coupling_size_MHz": 89.0, "highest_NQR_line_MHz": 48.8}, "As3": {"Vzz_1e21_V_per_m2": 10.5, "asymmetry": 0.28, "Vzz_axis": "towards a neighbouring Ni", "isotope": "75As", "quadrupole_coupling_size_MHz": 79.0, "highest_NQR_line_MHz": 40.0}, "As4": {"Vzz_1e21_V_per_m2": 4.99, "asymmetry": 0.32, "Vzz_axis": "towards a neighbouring Ni", "isotope": "75As", "quadrupole_coupling_size_MHz": 37.5, "highest_NQR_line_MHz": 19.1}}}, "ground_state": {"method": "r²SCAN", "program": "our DFT code", "energy_above_hull_meV_per_atom": 25, "magnetic_order": "none"}, "notes_on_the_results": {"notes": ["By Löwdin's projections, As2's p orbital along the axis of Vzz holds 1.37 electrons, and the two across it 1.26 each on average; As3's p orbital along the axis of Vzz holds 1.25 electrons, and the two across it 1.33 each on average; As4's p orbital along the axis of Vzz holds 1.33 electrons, and the two across it 1.33 each on average. These counts move charge from anions to cations, so they compare only between sites with like neighbours, and to about 0.03 electron. In our tests an imbalance of under 0.2 electron followed the gradient poorly.", "At Zr, Ti1, Ti2, Ni1, Ni2, Ni3 and Ni4, a coarser mesh of k-points may change the gradient by up to a quarter, or by 0.04 × 10²¹ V/m² where it is small.", "Where the asymmetry is near 1, Vzz's sign and axis say little."]}, "run_times": {"this_property": ["Our DFT code, r²SCAN single point with electric field gradients, 2 runs (11 atoms): 27 s (512 k-points) and 48 s (1,080 k-points) on 16 vCPUs (AMD EPYC).", "Our DFT code, r²SCAN single point (11 atoms, 512 k-points): 37 s on 16 vCPUs (AMD EPYC).", "Together these used 30 vCPU-minutes."]}}